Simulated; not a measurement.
{"formula": "MgZn4S5", "space_group": "P3m1", "property": "Seebeck coefficient against doping and temperature", "of": {"carriers": "holes"}, "method": {"name": "Boltzmann equation at a constant relaxation time, on r²SCAN's bands with spin–orbit coupling", "program": "The DFT code and BoltzTraP2 26.3.1", "known_error": "In our only tests with gaps over 1 eV in r²SCAN, on three oxides and TiCoSb, whose gaps reach 2.2 eV, it fell short of all 14 measured coefficients, typically by a third. Our checks add no k-points between the lines that a note describes, so a value can occasionally be off by several times what they show, above all where many bands cross near an edge, as in a supercell."}, "notes": ["Each mass is that of one parabolic band with as many holes and the same conductivity or Seebeck coefficient.", "While one sign of carrier conducts, the coefficient depends on how the relaxation time changes with energy, and not on its length. The second set of values has scattering in proportion to the density of states, which in doped crystals missed measurements by more, nearly always falling short, and sometimes had the wrong sign.", "Doping only moves the Fermi level in the static crystal's bands, which is crude at 10²¹ per cm³. Phonon drag and polarons are left out, and whether the crystal can be so doped or so heated isn't calculated.", "The remaining notes are on the crystal's structure and ground state.", "The gap in r²SCAN is typically 20 to 30% too narrow, by our tests."], "caution": "Some of these results are doubtful; see the notes after them.", "structure": {"cell": {"a": 3.844, "c": 31.549}, "sites": [["Mg", "1a", 0, 0, 0], ["Mg", "1a", 0, 0, 0.2048], ["Zn", "1a", 0, 0, 0.4055], ["Zn", "1a", 0, 0, 0.6023], ["Zn", "1a", 0, 0, 0.7991], ["Zn", "1b", "1/3", "2/3", 0.1022], ["Zn", "1b", "1/3", "2/3", 0.3071], ["Zn", "1b", "1/3", "2/3", 0.5039], ["Zn", "1b", "1/3", "2/3", 0.7007], ["Zn", "1b", "1/3", "2/3", 0.8974], ["S", "1a", 0, 0, 0.1269], ["S", "1a", 0, 0, 0.3313], ["S", "1a", 0, 0, 0.5281], ["S", "1a", 0, 0, 0.725], ["S", "1a", 0, 0, 0.9221], ["S", "1b", "1/3", "2/3", 0.0283], ["S", "1b", "1/3", "2/3", 0.2331], ["S", "1b", "1/3", "2/3", 0.4297], ["S", "1b", "1/3", "2/3", 0.6266], ["S", "1b", "1/3", "2/3", 0.8233]], "relaxed_in": "r²SCAN", "starting_structure": "a calculated one from the Alexandria database"}, "values": {"net_doping_per_cm3": [1e+18, 1e+19, 1e+20, 1e+21], "seebeck_coefficient_microvolt_per_K": {"300 K": [524, 329, 148, 54], "600 K": [634, 436, 248, 103], "900 K": [702, 505, 311, 145]}, "seebeck_coefficient_with_scattering_by_density_of_states_microvolt_per_K": {"300 K": [472, 279, 102, 33], "600 K": [562, 365, 176, 58], "900 K": [623, 425, 233, 85]}, "seebeck_coefficient_by_axis_microvolt_per_K": {"a": {"300 K": [524, 328, 147, 54], "600 K": [633, 435, 247, 103], "900 K": [702, 504, 310, 144]}, "c": {"300 K": [797, 598, 385, 46], "600 K": [777, 577, 364, null], "900 K": [null, null, null, null]}}, "conductivity_over_relaxation_time_1e18_per_ohm_m_s": {"300 K": [0.018, 0.18, 1.7, 16], "600 K": [0.017, 0.17, 1.6, 15], "900 K": [0.016, 0.16, 1.6, 15]}, "conductivity_over_relaxation_time_by_axis_1e18_per_ohm_m_s": {"a": {"300 K": [0.027, 0.27, 2.6, 23], "600 K": [0.025, 0.25, 2.4, 23], "900 K": [0.024, 0.24, 2.3, 22]}, "c": {"300 K": [6e-05, 0.00064, 0.012, 0.89], "600 K": [0.00033, 0.0034, 0.04, null], "900 K": [null, null, null, null]}}, "fermi_level_below_the_valence_band_top_eV": {"300 K": [-0.09, -0.03, 0.05, 0.23], "600 K": [-0.25, -0.13, 0.01, 0.22], "900 K": [-0.42, -0.24, -0.06, 0.19]}, "conductivity_mass_in_electron_masses": {"300 K": [1.6, 1.6, 1.6, 1.8], "600 K": [1.7, 1.7, 1.7, 1.8], "900 K": [1.8, 1.8, 1.8, 1.9]}, "seebeck_mass_in_electron_masses": {"300 K": [1.3, 1.3, 1.3, 1.8], "600 K": [1.5, 1.5, 1.5, 1.9], "900 K": [1.7, 1.7, 1.7, 1.9]}, "highest_power_factor_over_relaxation_time_1e10_W_per_m_K2_s": {"300 K": 5.7, "600 K": 17, "900 K": 32}, "doping_at_that_power_factor_per_cm3": {"300 K": 6e+20, "600 K": 8e+20, "900 K": 1e+21}, "seebeck_coefficient_at_that_power_factor_microvolt_per_K": {"300 K": 77, "600 K": 114, "900 K": 145}, "with_a_coefficient_of_at_least_100_microvolt_per_K": {"highest_power_factor_over_relaxation_time_1e10_W_per_m_K2_s": {"300 K": 4.1}, "doping_at_that_power_factor_per_cm3": {"300 K": 3e+20}, "seebeck_coefficient_at_that_power_factor_microvolt_per_K": {"300 K": 100}}, "gap_of_these_bands_eV": 2.79}, "ground_state": {"method": "r²SCAN", "program": "dft", "energy_above_hull_meV_per_atom": 18, "magnetic_order": "none"}, "notes_on_the_results": {"notes": ["The bands have a gap of 2.79 eV, against a gap of 2.81 eV without spin–orbit coupling.", "The sums count the calculated bands' states within 1.2 eV of the band edges, with BoltzTraP2's limit on the Fermi function's argument (fd._FD_XMAX) set to 60. For the second set, our script finds the mean squared velocity at each energy in bins of 0.005 meV, on up to eight randomly shifted k-meshes.", "BoltzTraP2 interpolated the bands from 263 k-points that symmetry leaves distinct, and misses further points near the edges by about 1 meV. The crystal's lattice planes lie up to 31.5 Å apart, so each k-point near a band edge was put on a line of 16 across the zone, at right angles to those planes. As a check, the sums were repeated with lines of half as many, and with a Fourier series that is smoother from one line to the next, each time with other random shifts. That changes the given tables of Seebeck coefficients and conductivities by 5% or less, with a coefficient's size taken as at least 86 μV/K and at most 500. Any that it changes by over 5%, or doesn't give, is null, as is an axis's coefficient wherever its conductivity is. So is any mass or power factor that rests on one, or itself changes by over 10%, or whose best doping isn't settled.", "The values without an axis are for grains of all orientations side by side. It can conduct under 5% as well along c as it does at best, so the coefficient there is of little use.", "The highest power factor is sought among the dopings of 10¹⁷ to 10²¹ per cm³ that give the coefficient the carriers' own sign, and leave the Fermi level within 0.5 eV of the gap. At 900 K it is still rising at one of those limits. At 300 K its coefficient is under 100 μV/K in size, so the carriers' own conduction of heat would leave a poor thermoelectric."]}, "run_times": {"this_property": ["r²SCAN+SOC single point with band energies, 4 runs (20 atoms, 36 k-points): from 13 s (bands at 3 k-points) to 43 s (bands at 38 k-points) on 16 vCPUs (AMD EPYC), summing to 1.8 min.", "r²SCAN+SOC single point with band energies, 2 runs (20 atoms, 36 k-points, bands at 112 k-points): 87 s to 1.8 min each on 16 vCPUs (Intel Xeon).", "BoltzTraP2, band interpolation and Boltzmann transport, 3 runs (20 atoms, 62 bands): from 80 s (139 irreducible k-points) to 6.3 min (263 irreducible k-points) on 4 vCPUs (AMD EPYC), summing to 11 min.", "Together these used 2.0 vCPU-hours."]}}